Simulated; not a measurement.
{"formula": "CaCoGa3", "space_group": "Pnma", "property": "orbital make-up of the electronic states", "method": {"name": "r²SCAN, with Löwdin's projections of the states", "program": "our DFT code", "known_error": "In our tests on 61 crystals, our DFT code and VASP agreed within 0.05 eV on a centre and 1 point on a share nine times in ten, but another choice of orbitals often changes a share by 10 to 60% of itself, and typically moves a centre by 0.1 eV, or by 0.3 for an early metal's d and 0.7 for a metal's p."}, "notes": ["Our DFT code projects the states on free atoms' orbitals, made orthogonal by Löwdin's method, and our own script averages over energy, so counts and shares are approximate.", "A shell's centre is the mean energy of the middle 80% of its filled states, over all its element's atoms, and its marks are the means around their 10% and 90% points. Its count includes its share of the bonds, so a formally empty shell has one too.", "Energies are from the Fermi level, and states are counted down to −12 eV, or −17 for Ga 4s and Ga 4p. A shell may have gaps between its marks, so its centre is a mean and needn't be a level. Weight in a distant band can pull a mark far out, and the centre too.", "Densities of states are of both spins, and are converged to about 5%, except beside narrow peaks and in dips. Those at the Fermi level are averaged over about 0.1 eV, so beside a steep edge they take in its tail.", "The rest of the states lies in shells that aren't named, such as most elements' outer s, or in no orbital, as between the atoms. Most metals' empty p shells aren't projected on, so their neighbours' counts and shares take in part of that weight.", "The empty d shell of Ca is projected on for the shares, and not for the counts.", "The d shell of Ca is wide enough to take in part of the neighbours' states, so its weight at the Fermi level can be too high.", "The remaining notes are on the crystal's structure and ground state.", "r²SCAN puts the magnetic metals Cr, Fe and Co too low in energy beside many of their compounds, so one that has been made can seem unstable, most of all where that element is among its competing phases.", "r²SCAN can give a metal moments that are too large, or that the real one lacks, and can choose the wrong order."], "values": {"filled_shells": {"Co 3d": {"electrons_per_atom": 8.0, "centre_eV": -1.71, "lower_mark_eV": -3.2, "upper_mark_eV": -0.5}, "Ga 4s": {"electrons_per_atom": 1.2, "centre_eV": -6.24, "lower_mark_eV": -9.5, "upper_mark_eV": -2.3}, "Ga 4p": {"electrons_per_atom": 2.3, "centre_eV": -3.14, "lower_mark_eV": -7.8, "upper_mark_eV": -0.6}}, "states_at_the_fermi_level_per_eV_per_atom": 0.53, "mean_states_per_eV_per_atom_in_ranges_from_the_fermi_level": {"−1.5 to 0 eV": 0.77, "−0.3 to 0 eV": 0.58, "0 to 0.3 eV": 0.47, "0 to 1.5 eV": 0.38}, "shares_at_the_fermi_level_percent": {"Co 3d": 39, "Ga 4p": 37, "Ca 3d": 14, "Ga 4s": 5, "the rest": 5}, "states_at_the_fermi_level_per_eV_per_atom_of_its_element": {"Ca 3d": 0.37, "Co 3d": 1.03, "Ga 4s": 0.04, "Ga 4p": 0.32}}, "structure": {"cell": {"a": 8.199, "b": 4.059, "c": 10.573}, "sites": [["Ca", "4c", 0.19, 0.25, 0.0082], ["Co", "4c", 0.1067, 0.25, 0.3524], ["Ga", "4c", 0.0545, 0.25, 0.5801], ["Ga", "4c", 0.3584, 0.25, 0.7231], ["Ga", "4c", 0.3794, 0.25, 0.2814]], "relaxed_in": "r²SCAN", "starting_structure": "a calculated one from the Alexandria database"}, "ground_state": {"method": "r²SCAN", "program": "our DFT code", "energy_above_hull_meV_per_atom": 75, "magnetic_order": "antiferromagnetic"}, "notes_on_the_results": {"notes": ["Within 1.5 eV of the Fermi level the density of states, per eV and atom and averaged over about 0.1 eV, is highest (1.00) at the lower end of that range. Within 1.5 eV of the Fermi level it is lowest (0.24) at +1.45 eV."]}, "run_times": {"this_property": ["Our DFT code, r²SCAN single point with density of states, 2 runs (40 atoms, 100 k-points, 448-point k-mesh for the density of states, spin-polarised): 13 min each on 16 vCPUs (AMD EPYC).", "Of these, the runs added for the analysis of the shells (methods run: r²SCAN) used 3.6 vCPU-hours.", "Of these, the runs added for the analysis of the Fermi level (methods run: r²SCAN) used 3.5 vCPU-hours.", "A calculation may also rest on runs that weren't added for it."]}}